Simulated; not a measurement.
{"series": "Responses to fields and strains: ZrO2 with n Zn on cation sites and n Mo on cation sites, in a cell of 32 formula units, stress-free", "what_changes": "the number n", "about": "These values are gathered from the members' own records, and the series may have further members that aren't given here. A pair of members is compared in the methods that have both. The methods disagree on it if two put it in opposite orders, each by more than any stated margin, and it's otherwise too close to tell if one is within that margin. Signs are counted likewise. A percentage is null where the mean size is within the margin. Agreement between methods doesn't show that they're right.", "quantities": [{"quantity": "the polar phase's mean static permittivity", "methods_and_checks": ["DFT, for one domain at 0 K, from structures that the learned potential PET-MAD proposed. Each functional has its own relaxations. Against measurements, the static permittivity of stress-free cells in r²SCAN+rVV10 had errors of −31 to +145% (8 values) in HfO2 and its alloys and −11 to +27% (6 values) in ZrO2 and its alloys."], "members": [{"member": "n = 0 (Zr32O64)", "r²SCAN+rVV10": 25.0, "r²SCAN": 25.8, "PBEsol": 26.4, "LDA": 24.5, "HSE06": 24.8}, {"member": "n = 1 (Zr30ZnMoO64)", "r²SCAN+rVV10": 27.0, "r²SCAN": 28.9, "PBEsol": 28.4, "LDA": 26.1, "HSE06": 27.1}, {"member": "n = 2 (Zr28Zn2Mo2O64)", "r²SCAN+rVV10": 27.8, "r²SCAN": 30.7, "PBEsol": 29.3, "LDA": 26.9, "HSE06": 29.0}], "agreement": {"margin": 0.3, "all methods": {"on_each_member's_sign": {"agree": 3, "disagree": 0}, "on_each_pair's_order": {"agree": 3, "disagree": 0}}, "r²SCAN against r²SCAN+rVV10": {"on_each_member's_sign": {"agree": 3, "disagree": 0}, "on_each_pair's_order": {"agree": 3, "disagree": 0}, "mean_difference": 1.87, "mean_absolute_difference_as_percent_of_the_mean_size": 7.0, "mean_absolute_difference_in_changes_between_members_as_percent_of_their_mean_size": 75.0}, "PBEsol against r²SCAN+rVV10": {"on_each_member's_sign": {"agree": 3, "disagree": 0}, "on_each_pair's_order": {"agree": 3, "disagree": 0}, "mean_difference": 1.43, "mean_absolute_difference_as_percent_of_the_mean_size": 5.4, "mean_absolute_difference_in_changes_between_members_as_percent_of_their_mean_size": 3.6}, "LDA against r²SCAN+rVV10": {"on_each_member's_sign": {"agree": 3, "disagree": 0}, "on_each_pair's_order": {"agree": 3, "disagree": 0}, "mean_difference": -0.767, "mean_absolute_difference_as_percent_of_the_mean_size": 2.9, "mean_absolute_difference_in_changes_between_members_as_percent_of_their_mean_size": 14.3}, "HSE06 against r²SCAN+rVV10": {"on_each_member's_sign": {"agree": 3, "disagree": 0}, "on_each_pair's_order": {"agree": 3, "disagree": 0}, "mean_difference": 0.367, "mean_absolute_difference_as_percent_of_the_mean_size": 1.9, "mean_absolute_difference_in_changes_between_members_as_percent_of_their_mean_size": 50.0}}}, {"quantity": "the polar phase's e33, in C/m²", "methods_and_checks": ["DFT, for one domain at 0 K, from structures that the learned potential PET-MAD proposed. Each functional has its own relaxations. Signs are for an axis along the polarisation, as counted from the fluorite structure. This quantity wasn't checked against measurements in HfO2 or ZrO2."], "members": [{"member": "n = 0 (Zr32O64)", "r²SCAN+rVV10": -1.66, "r²SCAN": -1.48, "PBEsol": -1.56, "LDA": -1.78, "HSE06": -1.41}, {"member": "n = 1 (Zr30ZnMoO64)", "r²SCAN+rVV10": -1.93, "r²SCAN": -2.18, "PBEsol": -1.78, "LDA": -1.88, "HSE06": -1.75}, {"member": "n = 2 (Zr28Zn2Mo2O64)", "r²SCAN+rVV10": -1.95, "r²SCAN": -2.51, "PBEsol": -1.77, "LDA": -1.88, "HSE06": -1.93}], "agreement": {"margin": 0.015, "all methods": {"on_each_member's_sign": {"agree": 3, "disagree": 0}, "on_each_pair's_order": {"agree": 2, "disagree": 0, "too_close_to_tell": 1}}, "r²SCAN against r²SCAN+rVV10": {"on_each_member's_sign": {"agree": 3, "disagree": 0}, "on_each_pair's_order": {"agree": 3, "disagree": 0}, "mean_difference": -0.21, "mean_absolute_difference_as_percent_of_the_mean_size": 17.9, "mean_absolute_difference_in_changes_between_members_as_percent_of_their_mean_size": 255.2}, "PBEsol against r²SCAN+rVV10": {"on_each_member's_sign": {"agree": 3, "disagree": 0}, "on_each_pair's_order": {"agree": 2, "disagree": 0, "too_close_to_tell": 1}, "mean_difference": 0.143, "mean_absolute_difference_as_percent_of_the_mean_size": 7.8, "mean_absolute_difference_in_changes_between_members_as_percent_of_their_mean_size": 27.6}, "LDA against r²SCAN+rVV10": {"on_each_member's_sign": {"agree": 3, "disagree": 0}, "on_each_pair's_order": {"agree": 2, "disagree": 0, "too_close_to_tell": 1}, "mean_difference": 0.0, "mean_absolute_difference_as_percent_of_the_mean_size": 4.3, "mean_absolute_difference_in_changes_between_members_as_percent_of_their_mean_size": 65.5}, "HSE06 against r²SCAN+rVV10": {"on_each_member's_sign": {"agree": 3, "disagree": 0}, "on_each_pair's_order": {"agree": 3, "disagree": 0}, "mean_difference": 0.15, "mean_absolute_difference_as_percent_of_the_mean_size": 8.1, "mean_absolute_difference_in_changes_between_members_as_percent_of_their_mean_size": 79.3}}}, {"quantity": "the polar phase's d33 with its plane clamped, in pm/V", "methods_and_checks": ["DFT, for one domain at 0 K, from structures that the learned potential PET-MAD proposed. Each functional has its own relaxations. Signs are for an axis along the polarisation, as counted from the fluorite structure. This quantity wasn't checked against measurements in HfO2 or ZrO2."], "members": [{"member": "n = 0 (Zr32O64)", "r²SCAN+rVV10": -4.43, "r²SCAN": -3.9, "PBEsol": -4.29, "LDA": -4.76, "HSE06": -3.56}, {"member": "n = 1 (Zr30ZnMoO64)", "r²SCAN+rVV10": -5.37, "r²SCAN": -6.23, "PBEsol": -5.09, "LDA": -5.2, "HSE06": -4.77}, {"member": "n = 2 (Zr28Zn2Mo2O64)", "r²SCAN+rVV10": -5.61, "r²SCAN": -8.01, "PBEsol": -5.23, "LDA": -5.3, "HSE06": -5.43}], "agreement": {"margin": 0.05, "all methods": {"on_each_member's_sign": {"agree": 3, "disagree": 0}, "on_each_pair's_order": {"agree": 3, "disagree": 0}}, "r²SCAN against r²SCAN+rVV10": {"on_each_member's_sign": {"agree": 3, "disagree": 0}, "on_each_pair's_order": {"agree": 3, "disagree": 0}, "mean_difference": -0.91, "mean_absolute_difference_as_percent_of_the_mean_size": 24.6, "mean_absolute_difference_in_changes_between_members_as_percent_of_their_mean_size": 248.3}, "PBEsol against r²SCAN+rVV10": {"on_each_member's_sign": {"agree": 3, "disagree": 0}, "on_each_pair's_order": {"agree": 3, "disagree": 0}, "mean_difference": 0.267, "mean_absolute_difference_as_percent_of_the_mean_size": 5.2, "mean_absolute_difference_in_changes_between_members_as_percent_of_their_mean_size": 20.3}, "LDA against r²SCAN+rVV10": {"on_each_member's_sign": {"agree": 3, "disagree": 0}, "on_each_pair's_order": {"agree": 3, "disagree": 0}, "mean_difference": 0.05, "mean_absolute_difference_as_percent_of_the_mean_size": 5.3, "mean_absolute_difference_in_changes_between_members_as_percent_of_their_mean_size": 54.2}, "HSE06 against r²SCAN+rVV10": {"on_each_member's_sign": {"agree": 3, "disagree": 0}, "on_each_pair's_order": {"agree": 3, "disagree": 0}, "mean_difference": 0.55, "mean_absolute_difference_as_percent_of_the_mean_size": 10.7, "mean_absolute_difference_in_changes_between_members_as_percent_of_their_mean_size": 58.5}}}, {"quantity": "the tetragonal phase's mean static permittivity", "methods_and_checks": ["DFT, for one domain at 0 K, from structures that the learned potential PET-MAD proposed. Each functional has its own relaxations. Against measurements, the static permittivity of stress-free cells in r²SCAN+rVV10 had errors of −31 to +145% (8 values) in HfO2 and its alloys and −11 to +27% (6 values) in ZrO2 and its alloys."], "members": [{"member": "n = 0 (Zr32O64)", "r²SCAN+rVV10": 48.7, "r²SCAN": 56.8, "PBEsol": 51.5, "LDA": 40.2, "HSE06": 52.3}, {"member": "n = 1 (Zr30ZnMoO64)", "r²SCAN+rVV10": 44.9, "r²SCAN": 51.9, "PBEsol": 48.6, "HSE06": 50.3}, {"member": "n = 2 (Zr28Zn2Mo2O64)", "note": "In every method the tetragonal cell has distorted with the cell's own period, and only 57 to 68% of the Hf and Zr that could have eight bonds keep them. That can halve its permittivity. In r²SCAN+rVV10 the tetragonal cell would deform if it were wholly free, so its permittivity is only that of a held cell. The other methods weren't tested for that.", "PBEsol": 40.2, "LDA": 38.8, "HSE06": 36.4}]}, {"quantity": "the monoclinic phase's mean static permittivity", "methods_and_checks": ["DFT, for one domain at 0 K, from structures that the learned potential PET-MAD proposed. Each functional has its own relaxations. Against measurements, the static permittivity of stress-free cells in r²SCAN+rVV10 had errors of −31 to +145% (8 values) in HfO2 and its alloys and −11 to +27% (6 values) in ZrO2 and its alloys."], "members": [{"member": "n = 0 (Zr32O64)", "r²SCAN+rVV10": 19.8, "r²SCAN": 20.1, "PBEsol": 20.6, "LDA": 19.5, "HSE06": 19.2}, {"member": "n = 1 (Zr30ZnMoO64)", "r²SCAN+rVV10": 20.8, "r²SCAN": 21.1, "PBEsol": 21.7, "LDA": 20.6, "HSE06": 20.3}, {"member": "n = 2 (Zr28Zn2Mo2O64)", "r²SCAN+rVV10": 21.9, "r²SCAN": 22.4, "PBEsol": 23.0, "LDA": 21.5, "HSE06": 22.0}], "agreement": {"margin": 0.2, "all methods": {"on_each_member's_sign": {"agree": 3, "disagree": 0}, "on_each_pair's_order": {"agree": 3, "disagree": 0}}, "r²SCAN against r²SCAN+rVV10": {"on_each_member's_sign": {"agree": 3, "disagree": 0}, "on_each_pair's_order": {"agree": 3, "disagree": 0}, "mean_difference": 0.367, "mean_absolute_difference_as_percent_of_the_mean_size": 1.8, "mean_absolute_difference_in_changes_between_members_as_percent_of_their_mean_size": 9.5}, "PBEsol against r²SCAN+rVV10": {"on_each_member's_sign": {"agree": 3, "disagree": 0}, "on_each_pair's_order": {"agree": 3, "disagree": 0}, "mean_difference": 0.933, "mean_absolute_difference_as_percent_of_the_mean_size": 4.5, "mean_absolute_difference_in_changes_between_members_as_percent_of_their_mean_size": 14.3}, "LDA against r²SCAN+rVV10": {"on_each_member's_sign": {"agree": 3, "disagree": 0}, "on_each_pair's_order": {"agree": 3, "disagree": 0}, "mean_difference": -0.3, "mean_absolute_difference_as_percent_of_the_mean_size": 1.4, "mean_absolute_difference_in_changes_between_members_as_percent_of_their_mean_size": 9.5}, "HSE06 against r²SCAN+rVV10": {"on_each_member's_sign": {"agree": 3, "disagree": 0}, "on_each_pair's_order": {"agree": 3, "disagree": 0}, "mean_difference": -0.333, "mean_absolute_difference_as_percent_of_the_mean_size": 1.9, "mean_absolute_difference_in_changes_between_members_as_percent_of_their_mean_size": 33.3}}}]}